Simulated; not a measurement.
{"formula": "YScWO6", "space_group": "P-31c", "property": "Seebeck coefficient against doping and temperature", "of": {"carriers": "holes"}, "method": {"name": "Boltzmann equation at a constant relaxation time, on HSE06's bands with spin–orbit coupling, as our own script fitted them to its levels and r²SCAN's", "program": "The DFT code and BoltzTraP2 26.3.1", "known_error": "In our only tests with gaps over 1 eV in r²SCAN, on three oxides and TiCoSb, whose gaps reach 2.2 eV, it fell short of all 14 measured coefficients, typically by a third. Our checks add no k-points between the lines that a note describes, so a value can occasionally be off by several times what they show, above all where many bands cross near an edge, as in a supercell."}, "notes": ["Each mass is that of one parabolic band with as many holes and the same conductivity or Seebeck coefficient.", "The values without an axis are for grains of all orientations side by side.", "While one sign of carrier conducts, the coefficient depends on how the relaxation time changes with energy, and not on its length. The second set of values has scattering in proportion to the density of states, which in doped crystals missed measurements by more, nearly always falling short, and sometimes had the wrong sign.", "Doping only moves the Fermi level in the static crystal's bands, which is crude at 10²¹ per cm³. Phonon drag and polarons are left out, and whether the crystal can be so doped or so heated isn't calculated.", "The remaining notes are on the crystal's structure and ground state.", "In a wide-gap oxide of Ti, V, Nb, Ta, Mo or W, the gap in r²SCAN is typically 0 to 15% below the measured edge of absorption, by our tests.", "With spin–orbit coupling a gap in r²SCAN is usually too narrow, so it needn't be nearer the real one than the gap without."], "caution": "Some of these results are doubtful; see the notes after them.", "values": {"net_doping_per_cm3": [1e+18, 1e+19, 1e+20, 1e+21], "seebeck_coefficient_microvolt_per_K": {"300 K": [794, 596, 398, 204], "600 K": [857, 658, 460, 262], "900 K": [886, 688, 489, 291]}, "seebeck_coefficient_with_scattering_by_density_of_states_microvolt_per_K": {"300 K": [765, 566, 369, 181], "600 K": [847, 648, 450, 255], "900 K": [883, 684, 486, 288]}, "seebeck_coefficient_by_axis_microvolt_per_K": {"a": {"300 K": [786, 587, 390, 197], "600 K": [849, 651, 452, 255], "900 K": [884, 686, 488, 289]}, "c": {"300 K": [801, 602, 404, 210], "600 K": [862, 664, 465, 267], "900 K": [888, 689, 491, 292]}}, "conductivity_over_relaxation_time_1e18_per_ohm_m_s": {"300 K": [0.0063, 0.063, 0.63, 5.9], "600 K": [0.0048, 0.048, 0.48, 4.6], "900 K": [0.004, 0.04, 0.4, 3.9]}, "conductivity_over_relaxation_time_by_axis_1e18_per_ohm_m_s": {"a": {"300 K": [0.0041, 0.041, 0.41, 3.7], "600 K": [0.0029, 0.029, 0.29, 2.8], "900 K": [0.0024, 0.024, 0.24, 2.3]}, "c": {"300 K": [0.011, 0.11, 1.1, 10], "600 K": [0.0086, 0.086, 0.86, 8.3], "900 K": [0.0073, 0.073, 0.73, 7.1]}}, "fermi_level_below_the_valence_band_top_eV": {"300 K": [-0.18, -0.12, -0.06, 0.0], "600 K": [-0.42, -0.3, -0.18, -0.05], "900 K": [-0.66, -0.49, -0.31, -0.12]}, "conductivity_mass_in_electron_masses": {"300 K": [4.5, 4.5, 4.5, 4.8], "600 K": [5.9, 5.9, 5.9, 6.1], "900 K": [7.0, 7.0, 7.1, 7.2]}, "seebeck_mass_in_electron_masses": {"300 K": [10, 10, 10, 10], "600 K": [8.3, 8.3, 8.3, 8.1], "900 K": [7.0, 7.0, 7.0, 6.8]}, "highest_power_factor_over_relaxation_time_1e10_W_per_m_K2_s": {"300 K": 25, "600 K": 32, "900 K": 33}, "doping_at_that_power_factor_per_cm3": {"300 K": 1e+21, "600 K": 1e+21, "900 K": 1e+21}, "seebeck_coefficient_at_that_power_factor_microvolt_per_K": {"300 K": 204, "600 K": 262, "900 K": 291}, "gap_of_these_bands_eV": 4.72}, "structure": {"cell": {"a": 5.259, "c": 9.581}, "sites": [["Y", "2b", 0, 0, 0], ["Sc", "2c", "1/3", "2/3", 0.25], ["W", "2d", "2/3", "1/3", 0.25], ["O", "12i", 0.0248, 0.3685, 0.6385]], "relaxed_in": "r²SCAN", "starting_structure": "a calculated one from the Alexandria database"}, "ground_state": {"method": "r²SCAN", "program": "dft", "energy_above_hull_meV_per_atom": 33, "magnetic_order": "none"}, "notes_on_the_results": {"notes": ["The bands are r²SCAN's, corrected by a fit to HSE06's own levels at 38 k-points. Near the edges the fit misses a point that is left out of it by about 2 meV, on average.", "The bands have a gap of 4.72 eV, against a gap of 3.65 eV in r²SCAN with spin–orbit coupling.", "Within 0.3 eV of their top, the valence bands have maxima at M (3 valleys), at Γ (one valley, shared by 2 bands), at Γ (one valley, 0.05 eV lower), at a point near k = (0.67, −0.33, 0.31) (2 valleys, 0.17 eV lower) and further off at other points. Here k is in the reciprocal axes of the conventional cell. Valleys with a barrier of under 15 meV between them count as one. Where two bands cross, the interpolation can make the crossing look like a valley.", "The sums count the calculated bands' states within 1.2 eV of the band edges, with BoltzTraP2's limit on the Fermi function's argument (fd._FD_XMAX) set to 60. For the second set, our script finds the mean squared velocity at each energy in bins of 0.005 meV, on up to eight randomly shifted k-meshes.", "BoltzTraP2 interpolated the bands from 287 k-points that symmetry leaves distinct, and misses further points near the edges by about 1 meV. The crystal's lattice planes lie up to 9.6 Å apart, so each k-point near a band edge was put on a line of 16 across the zone, at right angles to those planes. As a check, the sums were repeated with lines of half as many, and with a Fourier series that is smoother from one line to the next, each time with other random shifts. That changes the given tables of Seebeck coefficients and conductivities by 3% or less, with a coefficient's size taken as at least 86 μV/K and at most 500.", "The highest power factor is sought among the dopings of 10¹⁷ to 10²¹ per cm³ that give the coefficient the carriers' own sign, and leave the Fermi level within 0.5 eV of the gap. At 300, 600 and 900 K it is still rising at one of those limits."]}, "run_times": {"this_property": ["r²SCAN+SOC single point with band energies, 4 runs (18 atoms, 48 k-points): from 8 s (bands at 8 k-points) to 31 s (bands at 99 k-points) on 16 vCPUs, summing to 79 s.", "Gaussian-process model of a hybrid's correction to the bands, 3 runs: 1 to 2 s each on 4 vCPUs (AMD EPYC), summing to 4 s.", "HSE06+SOC single point with band energies, 4 runs (18 atoms, 32 k-points, light settings): from 98 s to 3.7 min (both of those: bands at 6 k-points) on 32 vCPUs (Intel Xeon), summing to 11 min.", "r²SCAN+SOC single point with band energies, 2 runs (18 atoms, 48 k-points, bands at 97 k-points): 61 to 72 s each on 16 vCPUs (Intel Xeon).", "BoltzTraP2, band interpolation and Boltzmann transport, 3 runs (18 atoms, 19 bands): from 31 s (147 irreducible k-points) to 39 s (287 irreducible k-points) on 4 vCPUs (AMD EPYC), summing to 1.8 min.", "BoltzTraP2, band interpolation and search for valleys (18 atoms, 19 bands, 99 irreducible k-points): 2 s on 4 vCPUs (AMD EPYC).", "Together these used 6.7 vCPU-hours."]}}